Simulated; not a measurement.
{"formula": "Mg15Zn", "space_group": "P-6m2", "property": "orbital make-up of the electronic states", "method": {"name": "r²SCAN, with Löwdin's projections of the states", "program": "our DFT code", "known_error": "In our tests on 61 crystals, our DFT code and VASP agreed within 0.05 eV on a centre and 1 point on a share nine times in ten, but another choice of orbitals often changes a share by 10 to 60% of itself, and typically moves a centre by 0.1 eV, or by 0.3 for an early metal's d and 0.7 for a metal's p."}, "notes": ["Our DFT code projects the states on free atoms' orbitals, made orthogonal by Löwdin's method, and our own script averages over energy, so counts and shares are approximate.", "A shell's centre is the mean energy of the middle 80% of its filled states, over all its element's atoms, and its marks are the means around their 10% and 90% points. Its count includes its share of the bonds, so a formally empty shell has one too.", "In our tests against measurement (in arXiv:1505.05245 and arXiv:2007.11150), r²SCAN put the d states of Zn and Cd 1.6 to 3.2 eV too high.", "Energies are from the Fermi level, and states are counted down to −17 eV. A shell may have gaps between its marks, so its centre is a mean and needn't be a level. Weight in a distant band can pull a mark far out, and the centre too.", "Densities of states are of both spins, and are converged to about 5%, except beside narrow peaks and in dips. Those at the Fermi level are averaged over about 0.1 eV, so beside a steep edge they take in its tail."], "caution": "Some of these results are doubtful; see the notes after them.", "structure": {"cell": {"a": 6.307, "c": 10.168}, "sites": [["Mg", "1a", 0, 0, 0], ["Mg", "2h", "1/3", "2/3", 0.2479], ["Mg", "3j", 0.5013, 0.4987, 0], ["Mg", "3k", 0.4982, 0.5018, 0.5], ["Mg", "6n", 0.8354, 0.1646, 0.2566], ["Zn", "1b", 0, 0, 0.5]], "relaxed_in": "r²SCAN", "starting_structure": "a calculated one from the Materials Project"}, "values": {"filled_shells": {"Zn 3d": {"electrons_per_atom": 10.0, "centre_eV": -7.39, "lower_mark_eV": -7.4, "upper_mark_eV": -7.3}}, "states_at_the_fermi_level_per_eV_per_atom": 0.34, "mean_states_per_eV_per_atom_in_ranges_from_the_fermi_level": {"−1.5 to 0 eV": 0.36, "−0.3 to 0 eV": 0.33, "0 to 0.3 eV": 0.36, "0 to 1.5 eV": 0.42}, "shares_at_the_fermi_level_percent": {"the rest": 100}, "states_at_the_fermi_level_per_eV_per_atom_of_its_element": {"Zn 3d": 0.004}}, "ground_state": {"method": "r²SCAN", "program": "our DFT code", "energy_above_hull_meV_per_atom": 19, "magnetic_order": "none"}, "notes_on_the_results": {"notes": ["Within 1.5 eV of the Fermi level the density of states, per eV and atom and averaged over about 0.1 eV, is highest (0.51) at +0.95 eV. Within 1.5 eV of the Fermi level it is lowest (0.31) at −0.40 eV.", "The rest of the states lies in shells that aren't named, such as most elements' outer s, or in no orbital, as between the atoms. At the Fermi level it is so large that the named shells are a poor description. Most metals' empty p shells aren't projected on, so their neighbours' counts and shares take in part of that weight."]}, "run_times": {"this_property": ["Our DFT code, r²SCAN single point with density of states (16 atoms, 196 k-points, 1,008-point k-mesh for the density of states): 28 s on 16 vCPUs (AMD EPYC)."]}}